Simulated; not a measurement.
{"formula": "BaPd2Ge", "space_group": "Pmmn", "property": "plasma frequency and Fermi velocity", "method": {"name": "r²SCAN", "program": "The DFT code and BoltzTraP2 26.3.1", "known_error": "In our tests on 28 metals, its plasma frequencies missed the measured ones by 13% in the median and were mostly too high, most of all in the magnets Fe and FeSn, at 1.7 and 2.6 times the measured."}, "notes": ["BoltzTraP2 interpolated the bands from 1232 irreducible k-points. The sums over the Fermi surface are at 300 K, without spin–orbit coupling. The plasma frequency is Drude's, unscreened. All electrons are taken to have one mean free path λ, which isn't calculated. Correlations that make electrons heavier are left out."], "structure": {"origin_choice": 2, "cell": {"a": 4.413, "b": 7.056, "c": 6.069}, "sites": [["Ba", "2a", 0.25, 0.25, 0.1335], ["Pd", "4e", 0.25, 0.0571, 0.6186], ["Ge", "2b", 0.25, 0.75, 0.3916]], "relaxed_in": "r²SCAN", "starting_structure": "a calculated one from the Alexandria database"}, "values": {"plasma_frequency_eV": 3.78, "rms_fermi_velocity_1e5_m_per_s": 6.06, "resistivity_times_mean_free_path_1e-16_ohm_m2": 23.6, "lowest_plasma_frequency_eV": 0.89, "highest_plasma_frequency_eV": 4.67, "resistivity_times_mean_free_path_along_best_axis_1e-16_ohm_m2": 15.5, "resistivity_times_mean_free_path_along_worst_axis_1e-16_ohm_m2": 243}, "ground_state": {"method": "r²SCAN", "program": "dft", "energy_above_hull_meV_per_atom": 23, "magnetic_order": "none"}, "notes_on_the_results": {"notes": ["The plasma frequency is 4.67 eV along b, 4.51 along a and 0.89 along c, with a root mean square of 3.78. On their own k-mesh, these sums have 0.35 states per eV and atom at the Fermi level.", "The resistivity times λ is 15.5 × 10⁻¹⁶ Ω m² along b, 17.1 along a and 243 along c, with a harmonic mean of 23.6."]}, "run_times": {"this_property": ["r²SCAN single point with band energies (8 atoms, 240 k-points, bands at 81 k-points): 24 s on 4 vCPUs (AMD EPYC).", "r²SCAN single point with band energies, 6 runs (8 atoms, 240 k-points): from 11 s (bands at 192 k-points) to 27 s (bands at 1,232 k-points) on 16 vCPUs (AMD EPYC), summing to 92 s.", "BoltzTraP2, band interpolation and Boltzmann transport, 4 runs (8 atoms, 4 bands): from 5 s (81 irreducible k-points) to 12 s (1,232 irreducible k-points) on 4 vCPUs (AMD EPYC), summing to 29 s.", "Together these used 28 vCPU-minutes."]}}